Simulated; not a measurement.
{"formula": "Ba2Ir4GaGe4", "space_group": "Cmcm", "property": "electric field gradients and quadrupole couplings", "method": {"name": "r²SCAN", "program": "dft", "known_error": "These runs use's own PAW data, which differ from the ground state's."}, "notes": ["The gradients are for atoms at rest. Vzz is the tensor's principal value of largest size. A coupling is the size of eQVzz/h, for the isotope's tabulated quadrupole moment Q (Stone, IAEA, INDC(NDS)-0833, 2021). A site's number counts its element's sites in the structure's order.", "Spin–orbit coupling is left out, which can move the gradients at and beside Ir. In our tests it moved some heavy elements' by next to nothing, and Bi's in Bi₂Se₃ by over half."], "caution": "Some of these results are doubtful; see the notes after them.", "structure": {"cell": {"a": 11.287, "b": 6.917, "c": 11.57}, "sites": [["Ba", "8e", 0.2005, 0, 0], ["Ir", "8f", 0, 0.3068, 0.1336], ["Ir", "8g", 0.1235, 0.6446, 0.25], ["Ga", "4c", 0, 0.9782, 0.25], ["Ge", "8f", 0, 0.3427, 0.5733], ["Ge", "8g", 0.1888, 0.2993, 0.25]], "relaxed_in": "r²SCAN", "starting_structure": "a guess, made by putting other elements into another crystal's structure, and relaxing or resizing it with learned potentials"}, "values": {"sites": {"Ba": {"Vzz_1e21_V_per_m2": 13.7, "asymmetry": 0.29, "isotope": "137Ba", "quadrupole_coupling_size_MHz": 78.4, "highest_NQR_line_MHz": 39.7}, "Ir1": {"Vzz_1e21_V_per_m2": -17.4, "asymmetry": 0.23, "Vzz_axis": "along its bonds to Ge and Ir", "isotope": "191Ir", "quadrupole_coupling_size_MHz": 344, "highest_NQR_line_MHz": 173}, "Ir2": {"Vzz_1e21_V_per_m2": -18.2, "asymmetry": 0.29, "Vzz_axis": "along a", "isotope": "191Ir", "quadrupole_coupling_size_MHz": 360, "highest_NQR_line_MHz": 182}, "Ga": {"Vzz_1e21_V_per_m2": -11.0, "asymmetry": 0.53, "isotope": "69Ga", "quadrupole_coupling_size_MHz": 45.6, "highest_NQR_line_MHz": 23.8}, "Ge1": {"Vzz_1e21_V_per_m2": -16.8, "asymmetry": 0.71, "isotope": "73Ge", "quadrupole_coupling_size_MHz": 79.6, "highest_NQR_line_MHz": 12.7}, "Ge2": {"Vzz_1e21_V_per_m2": -15.6, "asymmetry": 0.49, "isotope": "73Ge", "quadrupole_coupling_size_MHz": 74.0, "highest_NQR_line_MHz": 12.1}}}, "ground_state": {"method": "r²SCAN", "program": "dft", "energy_above_hull_meV_per_atom": 5, "magnetic_order": "none"}, "notes_on_the_results": {"notes": ["By Löwdin's projections in the DFT code, Ir1's d orbitals hold 8.08 electrons, and dxy + dx²−y² − (dxz + dyz)/2 − dz² is +0.06, with z along the axis of Vzz; Ir2's d orbitals hold 8.08 electrons, and dxy + dx²−y² − (dxz + dyz)/2 − dz² is −0.01, with z along the axis of Vzz. These counts move charge from anions to cations, so they compare only between sites with like neighbours, and to about 0.03 electron. A positive imbalance makes Vzz more positive, but uneven p orbitals, which aren't counted, often outweigh it.", "The gradient at Ir1 and Ir2 is less sure than the known error says.", "At Ba, Ga, Ge1 and Ge2, a coarser mesh of k-points may change the gradient by up to a quarter, or by 0.04 × 10²¹ V/m² where it is small."]}, "run_times": {"this_property": ["r²SCAN single point with electric field gradients (22 atoms, 500 k-points): 68 s on 16 vCPUs (Intel Xeon).", "r²SCAN single point with electric field gradients on a coarser k-mesh as a check (22 atoms, 180 k-points): 58 s on 4 vCPUs (Intel Xeon).", "r²SCAN single point (22 atoms, 180 k-points): 48 s on 16 vCPUs (Intel Xeon).", "Together these used 35 vCPU-minutes."]}}